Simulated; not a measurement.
{"formula": "MgMnGe2O6", "space_group": "C2/c", "property": "lattice thermal conductivity", "of": {"temperature_K": 300}, "method": {"name": "the phonons' Boltzmann equation with three-phonon, four-phonon and isotope scattering but none by spins, and wave-like tunnelling between branches, on forces from r²SCAN+U", "program": "The DFT code, phono3py 4.13 and FourPhonon 1.3, with our own scripts for the force constants", "known_error": "In our test of r²SCAN near 300 K on 44 crystals that are bonded in three dimensions, it lay typically 13% above single crystals' measured values and 50% above polycrystals', and one in ten was off by a factor of 2. None of those was a metal or a magnet, or held hydrogen."}, "notes": ["The crystal is taken as perfectly ordered, and any mixing of its elements on one kind of site, as in a solid solution, would usually lower the conductivity, and greatly if their masses differ widely.", "The conductivity is a mean over directions, for the perfect lattice as it is at 0 K, whether or not that survives to this temperature.", "The force constants were fitted to the forces in 36 randomly displaced supercells, with Born charges found by perturbation theory with PBEsol+U, on the crystal as relaxed in that, with a U of 3.9 eV on Mn.", "The strongest bonds set the cubic forces' share, which says little of a loosely held atom.", "The carriers' medians are weighted by the heat that each mode carries, and that of the free path needn't be the product of the other two. These medians follow whichever modes still carry the heat, so more scattering can raise them.", "Branches are counted from the lowest at each wavevector.", "The phonons' mesh has 350 wavevectors, and a listed mode's share of the heat is that of all its equivalent wavevectors together. The modes nearest Γ also stand for the longer waves that the mesh misses, so their shares, and those of the lowest frequencies, depend on the mesh.", "Tunnelling between branches is in the conductivity, and is left out of the shares of the heat and of the medians.", "The heat capacity and the diffusivity too are the vibrations' alone.", "Wavevectors q are in the reciprocal axes of the conventional cell.", "The remaining notes are on the crystal's structure and ground state.", "In our tests on oxides of divalent Mn or Ni, the gap in r²SCAN with a U was mostly too narrow, by up to 1.8 eV.", "r²SCAN+U can choose the wrong magnetic order, or give one to a crystal that really has none."], "structure": {"cell": {"a": 9.798, "b": 9.049, "c": 5.253, "beta": 102.38}, "sites": [["Mg", "4e", 0, 0.0927, 0.25], ["Mn", "4e", 0, 0.7244, 0.25], ["Ge", "8f", 0.2037, 0.4061, 0.2868], ["O", "8f", 0.1146, 0.0865, 0.6299], ["O", "8f", 0.1216, 0.2536, 0.1312], ["O", "8f", 0.1415, 0.4382, 0.5805]], "relaxed_in": "r²SCAN+U (U = 1.7 eV on Mn)", "starting_structure": "a guess, made by putting other elements into another crystal's structure, and relaxing or resizing it with learned potentials"}, "values": {"conductivity_W_per_m_K": 7.5, "conductivity_by_axis_W_per_m_K": {"a": 6.6, "b": 5.9, "c": 9.4}, "principal_conductivities_W_per_m_K": [5.9, 6.3, 10], "isotopically_pure_conductivity_W_per_m_K": 7.6, "conductivity_in_100_nm_grains_W_per_m_K": 4.8, "conductivity_by_axis_within_one_100_nm_grain_W_per_m_K": {"a": 4.3, "b": 3.5, "c": 6.4}, "frequency_below_which_heat_is_carried_in_100_nm_grains_cm-1": {"50%": 89, "90%": 251}, "percent_of_heat_by_the_lowest_three_branches_in_100_nm_grains": 64, "lattice_thermal_diffusivity_mm2_per_s": 2.8, "isochoric_heat_capacity_MJ_per_m3_K": 2.67, "heat_carriers": {"median_free_path_nm": 48, "median_speed_km_per_s": 3.4, "median_lifetime_ps": 12, "percent_of_heat_capacity_that_carries_half_the_heat": 0.61}, "frequency_below_which_heat_is_carried_cm-1": {"50%": 69, "90%": 204}, "percent_of_heat_by_frequency_cm-1": {"0 to 50": 30, "50 to 100": 41, "100 to 150": 14, "150 to 200": 4, "200 to 250": 4, "250 to 300": 2, "over 300": 4}, "percent_of_heat_by_branch": {"1": 22, "2": 33, "3": 22, "4": 3, "5": 3, "6": 2, "7 to 60": 15}, "modes_that_carry_the_most_heat": [{"branch": 2, "at": "q = (0, 1/5, 0)", "equivalent_wavevectors": 2, "frequency_cm-1": 31, "speed_km_per_s": 4.2, "lifetime_ps": 120, "percent_of_heat": 5.0}, {"branch": 3, "at": "q = (1/5, 0, 0)", "equivalent_wavevectors": 2, "frequency_cm-1": 48, "speed_km_per_s": 6.7, "lifetime_ps": 36, "percent_of_heat": 3.6}, {"branch": 3, "at": "q = (0, 0, 1/7)", "equivalent_wavevectors": 2, "frequency_cm-1": 67, "speed_km_per_s": 7.0, "lifetime_ps": 22, "percent_of_heat": 3.4}, {"branch": 2, "at": "q = (0, 0, 1/7)", "equivalent_wavevectors": 2, "frequency_cm-1": 37, "speed_km_per_s": 3.9, "lifetime_ps": 62, "percent_of_heat": 3.0}, {"branch": 1, "at": "q = (1/5, 1/5, 0)", "equivalent_wavevectors": 4, "frequency_cm-1": 34, "speed_km_per_s": 3.2, "lifetime_ps": 68, "percent_of_heat": 3.0}, {"branch": 3, "at": "q = (0, 1/5, 1/7)", "equivalent_wavevectors": 4, "frequency_cm-1": 81, "speed_km_per_s": 6.2, "lifetime_ps": 15, "percent_of_heat": 2.7}, {"branch": 3, "at": "q = (0, 1/5, 0)", "equivalent_wavevectors": 2, "frequency_cm-1": 44, "speed_km_per_s": 5.8, "lifetime_ps": 27, "percent_of_heat": 2.2}, {"branch": 2, "at": "q = (0, 1/5, 1/7)", "equivalent_wavevectors": 4, "frequency_cm-1": 43, "speed_km_per_s": 3.6, "lifetime_ps": 34, "percent_of_heat": 2.2}], "heat_capacity_weighted_anharmonic_linewidth_percent_of_frequency": 1.5, "cubic_forces_at_classical_thermal_displacements_percent_of_harmonic": 15, "four_phonon_percent_of_heat_carrying_phonons_scattering": 4, "tunnelling_percent_of_conductivity": 6}, "ground_state": {"method": "r²SCAN+U", "program": "dft", "energy_above_hull_meV_per_atom": 0, "magnetic_order": "antiferromagnetic"}, "notes_on_the_results": {"notes": ["The direction of the lowest principal value lies along b.", "The forces are those of the antiferromagnetic state that was calculated, at 0 K. Its spins then have less symmetry than the crystal, so the fit averages the force constants over their domains, and misses the harmonic forces by 0.3%. Heat that the spins carry is left out, and so is their scattering of phonons. That scattering would lower the lattice's part, above all where the spins are disordered. In our test at 300 K, MnF₂, MnO and MnTe, and NiO and Fe₂O₃ with a U, came out at 0.7 to 1.4 times their measured conductivities, but Cr₂O₃ at 3.4 times.", "The conductivity would be 4% higher without four-phonon scattering, and unchanged in the relaxation-time approximation.", "Our own correction for the longest sound waves, which phono3py's mesh samples poorly, gives 16% of the conductivity.", "The grains' walls are taken to scatter every phonon. The conductivity in grains includes 0.43 W/(m K) of tunnelling, which was calculated again with the walls' scattering added to the modes' widths. The values by axis within one grain include tunnelling.", "Tunnelling isn't calculated again for the mean values without four-phonon scattering and with one isotope of each element, but is held at 0.43 W/(m K).", "By the fitted force constants, the lowest optical mode at Γ is 99 cm⁻¹, with 50% of its kinetic energy on Ge, 34% on Mn and 15% on O; and the lowest mode of the waves that double the cell, at q = (1/2, 1/2, 0), is 67 cm⁻¹, with 50% of its kinetic energy on Ge, 22% on O and 22% on Mn. A mode can be low because its atoms are heavy, so these shares needn't show which atom is held most loosely.", "A separate calculation of its harmonic spectrum, by frozen waves, found no imaginary mode at its own wavevectors."]}, "run_times": {"this_property": ["Drawing of randomly displaced supercells: 3 s on 4 vCPUs (AMD EPYC).", "r²SCAN+U single point, 40 runs (spin-polarised): from 27 s (120 atoms, 4 k-points) to 2.3 min (200 atoms, 6 k-points) on 16 vCPUs, summing to 34 min.", "PBEsol+U single point, 2 runs (40 atoms, spin-polarised): 8 s (24 k-points) and 30 s (96 k-points) on 16 vCPUs (AMD EPYC).", "PBEsol+U relaxation (40 atoms, 24 k-points, spin-polarised, 5 steps): 22 s on 16 vCPUs (AMD EPYC).", "PBEsol+U single point with band energies, 2 runs (40 atoms, 96 k-points, spin-polarised): 34 s (bands at 15 k-points) and 68 s (bands at 107 k-points) on 16 vCPUs (AMD EPYC).", "PBEsol+U DFPT permittivity and Born charges with their ground state (40 atoms, 36 k-points, further k-points of its own for the field's response, spin-polarised): 2.6 min on 16 vCPUs (AMD EPYC).", "phono3py and FourPhonon, phonon Boltzmann transport with three-phonon scattering and randomly sampled four-phonon processes, after a fit of force constants to given forces (20 atoms, 350 three-phonon q-points): 6.8 min on 16 vCPUs (Intel Xeon).", "Together these used 12 vCPU-hours."]}}